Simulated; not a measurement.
{"formula": "MgZnSe2", "space_group": "Pna2_1", "property": "spin–orbit splittings at the band edges", "method": {"name": "r²SCAN with spin–orbit coupling", "program": "dft", "known_error": "In our tests on 11 semiconductors with no atom heavier than tellurium, r²SCAN's split-off energies were typically 5% under the measured ones (in Carrier and Wei, arXiv:cond-mat/0403409), while its gaps are usually too narrow, and its spin splittings have had only one test against measurement (Sakano et al., arXiv:1205.3005)."}, "notes": ["The bands, and so the gap, were made self-consistent with spin–orbit coupling, with no atom moved.", "The remaining notes are on the crystal's structure and ground state.", "The gap in r²SCAN+rVV10 is typically 20 to 30% too narrow, by our tests."], "values": {"r²SCAN_gap_without_the_coupling_eV": 2.71, "r²SCAN_gap_with_the_coupling_eV": 2.59, "valence_top_at": "Γ", "conduction_bottom_at": "Γ", "valence_split_off_energy_eV": 0.37, "valence_spin_splitting_meV": 0, "valence_spin_splitting_coefficient_α_eV_Å": "under 0.05", "conduction_spin_splitting_meV": 0, "conduction_spin_splitting_coefficient_α_eV_Å": "under 0.05"}, "structure": {"cell": {"a": 7.081, "b": 8.201, "c": 6.677}, "sites": [["Mg", "4a", 0.0867, 0.1235, 0], ["Zn", "4a", 0.0802, 0.6258, 0.0021], ["Se", "4a", 0.0743, 0.6182, 0.3691], ["Se", "4a", 0.0912, 0.1324, 0.3847]], "relaxed_in": "r²SCAN+rVV10", "starting_structure": "a calculated one from the Alexandria database"}, "ground_state": {"method": "r²SCAN+rVV10", "program": "dft", "energy_above_hull_meV_per_atom": 24, "magnetic_order": "none"}, "notes_on_the_results": {"notes": ["Without the coupling, the valence edge at Γ has three levels within 26 meV. With it, the second pair of levels there lies 15 meV lower than the first, and the third 380 meV lower. That fits one threefold level which the crystal field has split, with a split-off energy of 372 meV, though the levels' orbitals weren't examined.", "Without the coupling, the conduction edge isn't a threefold level that lies clear of the other bands, so it gets no split-off energy.", "Spins at the valence edge: the band's two branches lie within 1 meV of each other. Near Γ they have no splitting that is linear in k, or one with a coefficient under 0.05 eV Å.", "Spins at the conduction edge: the band's two branches lie within 1 meV of each other. Near Γ they have no splitting that is linear in k, or one with a coefficient under 0.05 eV Å."]}, "run_times": {"this_property": ["r²SCAN single point, 2 runs (16 atoms): 19 s (36 k-points) and 34 s (96 k-points) on 4 vCPUs (AMD EPYC).", "r²SCAN single point with band energies (16 atoms, 36 k-points, bands at 72 k-points): 19 s on 16 vCPUs (AMD EPYC).", "r²SCAN single point with band energies (16 atoms, 36 k-points, bands at 5 k-points): 22 s on 4 vCPUs (AMD EPYC).", "r²SCAN+SOC single point with band energies (16 atoms, 36 k-points, with a search for the band edges over many further k-points): 1.8 min on 16 vCPUs (AMD EPYC).", "Together these used 39 vCPU-minutes."]}}